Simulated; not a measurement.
{"formula": "Rb2S3", "space_group": "Cmc2_1", "property": "band gap", "method": {"name": "HSE06, without phonons or spin–orbit coupling, but for the values that name the coupling", "program": "dft", "known_error": "In our tests on 150 semiconductors to which it gave 1 to 4 eV, HSE06 missed the measured gap by 0.3 eV on average, and was up to about 1 eV too narrow in ionic ones."}, "notes": ["HSE06's band edges were sought on its k-mesh, at points where the ground state's bands lie at or near their edges, and where its own levels pointed to a narrower gap. So a place that symmetry doesn't fix is usually taken from those bands, and is only rough.", "Coordinates of k are in the reciprocal axes of the conventional cell."], "caution": "The crystal's structure or ground state is in some doubt; see the notes after the results.", "structure": {"cell": {"a": 7.449, "b": 10.387, "c": 7.616}, "sites": [["Rb", "4a", 0, 0.0733, 0], ["Rb", "4a", 0, 0.3957, 0.2258], ["S", "4a", 0, 0.2949, 0.6869], ["S", "8b", 0.2248, 0.3383, 0.8406]], "relaxed_in": "r²SCAN+rVV10", "starting_structure": "a measured one from the Crystallography Open Database"}, "values": {"band_gap_eV": 2.39, "gap_type": "indirect", "valence_top_at": "near k = (0.64, 0, 0)", "conduction_bottom_at": "zone-boundary point k = (0, 1, 0)", "least_direct_gap_eV": 2.45, "least_direct_gap_at": "zone-boundary point k = (0, 1, 0)", "band_gap_with_spin_orbit_eV": 2.39}, "ground_state": {"method": "r²SCAN+rVV10", "program": "dft", "energy_above_hull_meV_per_atom": 0, "band_gap_eV": 1.58, "magnetic_order": "none"}, "notes_on_the_results": {"notes": ["Spin–orbit coupling doesn't change the gap in r²SCAN on this structure, and so is taken not to change HSE06's.", "The remaining notes are on the crystal's structure and ground state.", "Learned potentials relaxed some other structures of this formula and put them higher, and DFT didn't calculate them, so one may still be lower."]}, "run_times": {"this_property": ["HSE06 single point with band energies (10 atoms, 45 k-points, bands at 6 k-points): 18 s on 16 vCPUs (AMD EPYC).", "r²SCAN single point, 2 runs (10 atoms): 7 s (36 k-points) and 15 s (128 k-points) on 4 vCPUs (Intel Xeon 6975P-C).", "r²SCAN single point with band energies, 3 runs (10 atoms, 36 k-points): from 6 s (bands at 7 k-points) to 18 s (bands at 11 k-points) on 4 vCPUs, summing to 35 s.", "r²SCAN+SOC single point with band energies (10 atoms, 36 k-points, with a search for the band edges over many further k-points): 27 s on 16 vCPUs (AMD EPYC).", "Together these used 16 vCPU-minutes.", "Of these, the runs added for a study of the band edges with spin–orbit coupling (methods run: r²SCAN, r²SCAN+SOC) used 11 vCPU-minutes.", "A calculation may also rest on runs that weren't added for it."]}}